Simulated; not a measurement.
{"formula": "HfMnFe", "space_group": "Imma", "property": "plasma frequency and Fermi velocity", "method": {"name": "r²SCAN", "program": "The DFT code and BoltzTraP2 26.3.1", "known_error": "In our tests on 28 metals, its plasma frequencies missed the measured ones by 13% in the median and were mostly too high, most of all in the magnets Fe and FeSn, at 1.7 and 2.6 times the measured."}, "notes": ["BoltzTraP2 interpolated the bands from 369 irreducible k-points. The sums over the Fermi surface are at 300 K, without spin–orbit coupling. The plasma frequency is Drude's, unscreened. All electrons are taken to have one mean free path λ, which isn't calculated. Correlations that make electrons heavier are left out.", "These are the figures of the magnetic order that is given, and can change much with that order.", "The remaining notes are on the crystal's structure and ground state.", "r²SCAN puts the magnetic metals Cr, Fe and Co too low in energy beside many of their compounds, so one that has been made can seem unstable, most of all where that element is among its competing phases.", "r²SCAN can give a metal moments that are too large, or that the real one lacks, and can choose the wrong order."], "structure": {"cell": {"a": 5.094, "b": 4.915, "c": 7.004}, "sites": [["Hf", "4e", 0, 0.25, 0.6263], ["Mn", "4c", 0.25, 0.25, 0.25], ["Fe", "4a", 0, 0, 0]], "relaxed_in": "r²SCAN", "starting_structure": "a calculated one from the Alexandria database"}, "values": {"plasma_frequency_eV": 3.72, "rms_fermi_velocity_1e5_m_per_s": 3.76, "resistivity_times_mean_free_path_1e-16_ohm_m2": 14.2, "lowest_plasma_frequency_eV": 3.55, "highest_plasma_frequency_eV": 3.82, "resistivity_times_mean_free_path_along_best_axis_1e-16_ohm_m2": 13.3, "resistivity_times_mean_free_path_along_worst_axis_1e-16_ohm_m2": 15.7, "spin_polarisation_of_current_percent": 45}, "ground_state": {"method": "r²SCAN", "program": "dft", "energy_above_hull_meV_per_atom": 59, "magnetic_order": "ferrimagnetic"}, "notes_on_the_results": {"notes": ["The plasma frequency is 3.82 eV along a, 3.80 along b and 3.55 along c, with a root mean square of 3.72.", "The resistivity times λ is 13.3 × 10⁻¹⁶ Ω m² along b, 13.6 along a and 15.7 along c, with a harmonic mean of 14.2.", "The mean plasma frequency is 3.17 eV for the majority spin and 1.96 eV for the minority spin, which add in squares. In these sums the two spins have 0.36 and 0.19 states per eV and atom, with root-mean-square velocities of 3.94 and 3.39 × 10⁵ m/s. With one relaxation time, the current's spin polarisation is 45%, in favour of the majority spin."]}, "run_times": {"this_property": ["r²SCAN single point with band energies, 3 runs (6 atoms, 10×10×10 k-mesh, spin-polarised): from 16 s (bands at 320 k-points) to 26 s (bands at 369 k-points) on 16 vCPUs, summing to 67 s.", "BoltzTraP2, band interpolation and Boltzmann transport, 2 runs (6 atoms, 12 bands): 6 s (140 irreducible k-points) and 8 s (369 irreducible k-points) on 4 vCPUs (AMD EPYC).", "Together these used 19 vCPU-minutes."]}}